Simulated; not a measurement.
{"formula": "Cu3(P2O7)2", "space_group": "P2_1/c", "property": "band gap", "method": {"name": "HSE06, without phonons or spin–orbit coupling", "program": "dft", "known_error": "In our tests on nine magnetic oxides of copper, HSE06's gap was always wider than the measured one, by 1.4 eV on average."}, "notes": ["The least direct gap is taken within one spin.", "HSE06's band edges were sought on its k-mesh, at points where the ground state's bands lie at or near their edges, and where its own levels pointed to a narrower gap. So a place that symmetry doesn't fix is usually taken from those bands, and is only rough.", "HSE06 can hold up moments and open a false gap in a compound of more than divalent copper that is really a metal.", "Coordinates of k are in the reciprocal axes of the conventional cell.", "The remaining notes are on the crystal's structure and ground state.", "Without a U, r²SCAN can turn an insulating oxide or halide with moments into a metal.", "r²SCAN can give a metal moments that are too large, or that the real one lacks, and can choose the wrong order."], "caution": "The crystal's structure or ground state is in some doubt; see the notes after the results.", "structure": {"cell": {"a": 6.977, "b": 8.492, "c": 9.278, "beta": 110.31}, "sites": [["Cu", "2a", 0, 0, 0], ["Cu", "4e", 0.1938, 0.1326, 0.5139], ["P", "4e", 0.08, 0.7279, 0.7986], ["P", "4e", 0.3921, 0.5, 0.7923], ["O", "4e", 0.0046, 0.1108, 0.6139], ["O", "4e", 0.0225, 0.2171, 0.8795], ["O", "4e", 0.0922, 0.606, 0.3533], ["O", "4e", 0.2855, 0.0432, 0.1257], ["O", "4e", 0.3053, 0.6654, 0.8269], ["O", "4e", 0.3622, 0.1258, 0.4011], ["O", "4e", 0.3808, 0.027, 0.6774]], "relaxed_in": "r²SCAN", "starting_structure": "a calculated one from the Alexandria database"}, "values": {"band_gap_eV": 0.26, "gap_type": "indirect", "valence_top_at": "Γ", "conduction_bottom_at": "near k = (0.26, 0, 0.14)", "least_direct_gap_eV": 0.35, "least_direct_gap_at": "Γ"}, "ground_state": {"method": "r²SCAN", "program": "dft", "energy_above_hull_meV_per_atom": 57, "band_gap_eV": 0.0, "magnetic_order": "ferromagnetic"}, "notes_on_the_results": {"notes": ["At their nearest, the two edges' k-points lie 0.30 Å⁻¹ apart.", "Both edges belong to the minority spin.", "The remaining notes are on the crystal's structure and ground state.", "Learned potentials relaxed some other structures of this formula and put them higher, and DFT didn't calculate them, so one may still be lower."]}, "run_times": {"this_property": ["HSE06 single point with band energies, 3 runs (42 atoms, 30 k-points, spin-polarised): from 2.2 min (bands at 5 k-points) to 5.2 min (bands at 13 k-points) on 32 vCPUs (Intel Xeon), summing to 11 min.", "PBEsol+U single point, 2 runs (42 atoms, 6 k-points, spin-polarised): 11 to 15 s each on 4 vCPUs (AMD EPYC).", "PBEsol+U search for the lowest filling of the orbitals (42 atoms, 6 k-points, spin-polarised, light settings): 5.4 min on 4 vCPUs (AMD EPYC).", "Together these used 6.4 vCPU-hours."]}}